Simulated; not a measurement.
{"formula": "EuGa2Se4", "space_group": "Fddd", "property": "the f ion's valence, multiplet and levels, and the gap that they leave", "method": {"name": "the Hubbard-I limit, starting from the crystal as relaxed in r²SCAN+rVV10", "program": "Elk 10.2.4; Quantum ESPRESSO 7.5 for the free ion's tabulated level and orbital", "run_in": "PBEsol", "as_run": ["Hubbard-I limit, from all-electron PBEsol without spin in Elk, with Eu's 4f electrons held in its core. The model omits their mixing with the bands, and their crystal field. The count is changed on every Eu at once, so a dilute one's levels may differ."], "by_quantity": ["band gap: PBEsol with Hubbard-I f levels; probably, if the other bands' is wider than in PBEsol", "effective moment of the f ion: the free ion's multiplets, at 300 K", "valence of the f ion: Hubbard-I limit"], "in_general": "All-electron PBEsol holds the f electrons in the core. Half an electron more or fewer gives the energy to gain or lose one. The free ion's multiplets are added, scaled to the lanthanides' measured spectra and ionisation energies (NIST). Mixing, crystal field and relaxation are left out. The loss energy is within 0.4 eV of EuO's and Ce₂O₃'s measured gaps, the gain energy 1 eV under Eu₂O₃'s (arXiv:1203.6771, cond-mat/0503667). Elk gives the crystal's levels, Quantum ESPRESSO the free ion's level and orbital, and TRIQS its multiplets. Our own scripts integrate the orbital's repulsion, add these up and choose the valence.", "caveats": ["The f level, and any gap that it sets, moves by about 0.3 eV with the size of the sphere in which the f electrons are held."]}, "notes": ["Hubbard-I limit, from all-electron PBEsol without spin in Elk, with Eu's 4f electrons held in its core. The model omits their mixing with the bands, and their crystal field. The count is changed on every Eu at once, so a dilute one's levels may differ.", "The free ion's ground multiplet is ⁸S7/2, with g = 1.99 and a saturated moment of 7.0 μB, and the next lies 3.2 eV higher. Its effective moment at 300 K is 7.9 μB."], "structure": {"origin_choice": 2, "cell": {"a": 12.751, "b": 21.216, "c": 21.424}, "sites": [["Eu", "8a", 0.125, 0.125, 0.125], ["Eu", "8b", 0.125, 0.125, 0.625], ["Eu", "16g", 0.125, 0.125, 0.373], ["Ga", "32h", 0.084, 0.3045, 0.2497], ["Ga", "32h", 0.1235, 0.2608, 0.7506], ["Se", "32h", 0.0013, 0.2501, 0.3362], ["Se", "32h", 0.0014, 0.2503, 0.6643], ["Se", "32h", -0.0005, 0.3429, 0.4988], ["Se", "32h", 0.015, 0.0823, 0.7512]], "relaxed_in": "r²SCAN+rVV10", "starting_structure": "a measured one from the Crystallography Open Database"}, "values": {"f_ion's_valence_in_the_Hubbard-I_limit": 2, "energy_to_lift_an_f_electron_into_the_empty_bands_in_the_Hubbard-I_limit_in_eV": 2.2, "energy_to_bring_an_electron_from_the_filled_bands_into_the_f_shell_in_the_Hubbard-I_limit_in_eV": null, "gap_in_the_Hubbard-I_limit_where_it_is_zero_or_a_4f_level_sets_it_in_eV": "2.2 (probably, if the other bands' is wider than in PBEsol)", "PBEsol_gap_of_the_bands_other_than_f_at_the_valence_in_the_Hubbard-I_limit_in_eV": 1.9, "free_f_ion's_effective_moment_at_300_K_in_μB": 7.9}, "notes_on_the_results": {"notes": ["Eu is divalent here, with seven 4f electrons. For each Eu, it would cost 2.2 eV to lift one into the empty bands. The cost of adding one to a divalent ion is too high to be calculated.", "With divalent Eu, the other bands have a gap of 1.9 eV, which PBEsol usually makes 1 to 2 eV too small. Since the other bands' true gap is wider, the smallest is probably that from 4f to the empty bands, here 2.2 eV."], "on_the_method": {"caveats": ["Since the other bands' true gap is wider, the smallest is probably that from 4f to the empty bands, here 2.2 eV."]}}, "run_times": {"this_calculation": ["Elk, PBEsol all-electron ground state with f electrons in the core, 2 runs (56 atoms): 96 min to 2.6 h each on 16 vCPUs (AMD EPYC)."]}}